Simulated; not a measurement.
{"formula": "Ba2Zn4SnGe3", "space_group": "P-4m2", "property": "orbital make-up of the electronic states", "method": {"name": "r²SCAN, with Löwdin's projections of the states", "program": "our DFT code", "known_error": "In our tests on 61 crystals, our DFT code and VASP agreed within 0.05 eV on a centre and 1 point on a share nine times in ten, but another choice of orbitals often changes a share by 10 to 60% of itself, and typically moves a centre by 0.1 eV, or by 0.3 for an early metal's d and 0.7 for a metal's p."}, "notes": ["Our DFT code projects the states on free atoms' orbitals, made orthogonal by Löwdin's method, and our own script averages over energy, so counts and shares are approximate.", "A shell's centre is the mean energy of the middle 80% of its filled states, over all its element's atoms, and its marks are the means around their 10% and 90% points. Its count includes its share of the bonds, so a formally empty shell has one too.", "In our tests against measurement (in arXiv:1505.05245 and arXiv:2007.11150), r²SCAN put the d states of Zn and Cd 1.6 to 3.2 eV too high.", "Energies are from the Fermi level, and states are counted down to −17 eV. A shell may have gaps between its marks, so its centre is a mean and needn't be a level. Weight in a distant band can pull a mark far out, and the centre too.", "Densities of states are of both spins, and are converged to about 5%, except beside narrow peaks and in dips. Those at the Fermi level are averaged over about 0.1 eV, so beside a steep edge they take in its tail.", "The rest of the states lies in shells that aren't named, such as most elements' outer s, or in no orbital, as between the atoms. Most metals' empty p shells aren't projected on, so their neighbours' counts and shares take in part of that weight.", "The empty d shell of Ba is projected on for the shares, and not for the counts.", "The d shell of Ba is wide enough to take in part of the neighbours' states, so its weight at the Fermi level can be too high.", "These states are calculated without spin–orbit coupling, which would split Ba 5p and Sn 5p."], "structure": {"cell": {"a": 4.559, "c": 10.835}, "sites": [["Ba", "2g", 0, 0.5, 0.2378], ["Zn", "1a", 0, 0, 0], ["Zn", "1b", 0.5, 0.5, 0], ["Zn", "2g", 0, 0.5, 0.6407], ["Sn", "1c", 0.5, 0.5, 0.5], ["Ge", "1d", 0, 0, 0.5], ["Ge", "2g", 0, 0.5, 0.8749]], "relaxed_in": "r²SCAN", "starting_structure": "a calculated one from the Alexandria database"}, "values": {"filled_shells": {"Ba 5p": {"electrons_per_atom": 6.0, "centre_eV": -13.69, "lower_mark_eV": -13.9, "upper_mark_eV": -12.7}, "Zn 3d": {"electrons_per_atom": 10.0, "centre_eV": -7.59, "lower_mark_eV": -7.9, "upper_mark_eV": -7.3}, "Sn 5s": {"electrons_per_atom": 1.7, "centre_eV": -7.34, "lower_mark_eV": -10.1, "upper_mark_eV": -2.8}, "Sn 5p": {"electrons_per_atom": 3.4, "centre_eV": -2.9, "lower_mark_eV": -7.9, "upper_mark_eV": -0.8}, "Ge 4s": {"electrons_per_atom": 1.7, "centre_eV": -8.38, "lower_mark_eV": -10.0, "upper_mark_eV": -3.8}, "Ge 4p": {"electrons_per_atom": 3.9, "centre_eV": -2.54, "lower_mark_eV": -6.2, "upper_mark_eV": -0.7}}, "states_at_the_fermi_level_per_eV_per_atom": 0.18, "mean_states_per_eV_per_atom_in_ranges_from_the_fermi_level": {"−1.5 to 0 eV": 0.38, "−0.3 to 0 eV": 0.18, "0 to 0.3 eV": 0.2, "0 to 1.5 eV": 0.26}, "shares_at_the_fermi_level_percent": {"Ge 4p": 47, "Sn 5p": 17, "Ba 5d": 14, "Ge 4s": 4, "Sn 5s": 3, "Zn 3d": 2, "the rest": 13}, "states_at_the_fermi_level_per_eV_per_atom_of_its_element": {"Ba 5d": 0.13, "Zn 3d": 0.008, "Sn 5s": 0.053, "Sn 5p": 0.32, "Ge 4s": 0.025, "Ge 4p": 0.29}}, "ground_state": {"method": "r²SCAN", "program": "our DFT code", "energy_above_hull_meV_per_atom": 10, "magnetic_order": "none"}, "notes_on_the_results": {"notes": ["Within 1.5 eV of the Fermi level the density of states, per eV and atom and averaged over about 0.1 eV, is highest (0.61) at the lower end of that range. Within 1.5 eV of the Fermi level it is lowest (0.088) at +0.65 eV."]}, "run_times": {"this_property": ["Our DFT code, r²SCAN single point with density of states, 2 runs (10 atoms, 256 k-points, 1,350-point k-mesh for the density of states): 38 to 41 s each on 16 vCPUs (AMD EPYC).", "Of these, the runs added for the analysis of the shells (methods run: r²SCAN) used 11 vCPU-minutes.", "Of these, the runs added for the analysis of the Fermi level (methods run: r²SCAN) used 10 vCPU-minutes.", "A calculation may also rest on runs that weren't added for it."]}}